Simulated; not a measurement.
{"defect": "a vacancy of O", "place": "3.0 Å into the amorphous Al₂O₃ from interface 1, bixbyite In₂O₃(001) under amorphous Al₂O₃", "stack": "amorphous Al₂O₃ on bixbyite In₂O₃(001)", "series": ["the O vacancy in a stack of amorphous Al₂O₃ on bixbyite In₂O₃(001), by its depth at interface 1, bixbyite In₂O₃(001) under amorphous Al₂O₃"], "model": "The clean cell has 230 atoms and is 10.2 × 10.2 Å in the plane. It repeats 15 Å of bixbyite In₂O₃ and 12 Å of amorphous Al₂O₃, with no vacuum. The periodic stack has 15 Å of bixbyite In₂O₃(001), at its own lattice, and 12 Å of amorphous Al₂O₃, with two abrupt interfaces and no hydrogen. The glass was melted and quenched between the crystal's faces, with springs to keep the crystal whole, on the learned potential NEP89, and then annealed on the learned potential PET-MAD, while a restraint kept the layers from polarising along the normal. This one was chosen from 8 that r²SCAN relaxed, by their energies, gaps, built-in fields and odd coordinations. r²SCAN aged it by keeping whichever of 140 local disturbances lowered it, and relaxed its atoms and its period. It is one model of many possible local structures. The disorder of so small a cell leaves a built-in field of about 0.5 V/nm in the film, in HSE06, which shifts its levels with depth.", "method": "Plane-wave PAW DFT in our DFT code, with waves that fade out about a cutoff of 510 eV and end at 561, the one k-point (¼, ¼, ¼) and 0.01 eV of Gaussian smearing. The meta-GGA r²SCAN and the screened hybrid HSE06 each relaxed all the atoms, at a fixed lattice. The learned potential PET-MAD, which knows no charge, relaxed 48 starts near this site and proposed 17 forms. Rough neutral single points, and then the relaxed states' orbitals, suggested which charges could be stable with the Fermi level between about -0.2 and 4.2 eV on HSE06's scale below. No charge past ±4 was tried, nor past ±2 in a cell that differs from the clean one only by an O atom or an added H. r²SCAN relaxed the likeliest forms, and some that were built by rule, with the charge +2, +1 or 0. In each charge that it held, it also relaxed any new form among the lowest two that another learned potential found from those forms and 32 or more distortions. That search had two rounds, whose starts and forms are counted together, repeats included. The second had more and other distortions, and handed up to twice as many forms to r²SCAN. HSE06 relaxed the lowest of them and further starts, with the charge +2, +1 or 0. Each charge's lowest state was then solved again, in every functional, with a free spin and a search for lower electronic states. A charge counts only if it stays at the defect. Its periodic images are removed by this study's own solution of Komsa and Pasquarello's model, with a Gaussian charge and a fitted dipole between layers of calculated permittivity, lined up at the far atoms. As a check, HSE06 relaxed each state again in a cell of twice the area, without that search. A layer's band edges are calculated apart, in the same functional on a k-mesh, and lined up by the potential at its inner atoms. They are the bulk material's, and lack a thin layer's confinement, though a monolayer's are those of the lone sheet. A crystal's have r²SCAN's shift from spin–orbit coupling, which nothing else has, and a glass's lie in the tails of its bands. No energy has vibrations or temperature.", "known_errors": "Against 10 measured levels of dangling bonds at Si and SiC under SiO₂, HSE06 was 0.58 eV off on average (28% of the gap). That failed our check, as it did no better between like cases than predicting no change. On Si its +1/0 levels were on average 0.31 eV too low (28%), and its 0/−1 levels 0.13 eV too high (12%). On SiC those of a C adatom over a second-layer C, which may not be the measured centre, were 2.01 eV too high (62%). Against 46 measured levels of main-group defects in bulk crystals, placed in the middle of such stacks' channels, HSE06 gave a value for 43, and was 0.13 eV off on average (7% of the gap). That missed our marks, but beat predicting no change between like cases. Against 24 measured levels of transition metals placed likewise, HSE06 was 0.18 eV off on average (13% of the gap). That passed our check. Against 9 measured levels in insulators, which are less surely assigned, HSE06 gave a value for 7, and was 0.54 eV off on average (8% of the insulator's calculated gap), mostly too low. That missed our marks, but beat predicting no change between like cases. Against 36 measured valence offsets at insulators, HSE06 was 0.73 eV off on average (36% of their size), mostly too low. That missed our marks, but beat predicting no change between like cases. HSE06's isotropic hyperfine couplings were a median of 22% from 9 measured ones. That missed our marks, but beat predicting no change between like cases. A 4×4 k-mesh moved r²SCAN's formation energies of seven defects by up to 0.03 eV (about 1%) in a stack on Si that is 12 Å wide, and a Si vacancy's by 0.18 eV (about 5%) in one of 11 Å. The search for forms had one round unless the method says two, and it can miss a lower one, above all in a glass. After one round, a harder search put some charge over 0.1 eV lower in r²SCAN in 18 of 70 random defects, by 0.55 eV on average (19% of those formation energies) and up to 1.3. After two, a third round did so in 8 of 50 others, by 0.47 eV on average (23% of those formation energies) and up to 1.0. A state with fewer than two unpaired electrons had our DFT code's light search for lower electronic states, and its standard one lowered none of 180 such states. In 139 defects, VASP's r²SCAN levels on the same structures differed by 0.02 eV on average (0.8% of the first layer's HSE06 gap).", "notes": ["In HSE06's charge +2 the atoms that have moved or rebonded reach nearly or right across the cell, so that form may need its own periodic images. A cell of twice the area gave no check of it.", "No vacancy was annealed. An ionic glass can close up around an ionised one, so charge +2 may reach lower forms, which would raise its levels. In two bulk cells of amorphous IGZO, anneals gained 0.5 to 0.9 eV, though much of that may have been the glass's own ageing.", "The defect may have further levels in its own layer's wider gap, since a charge whose orbital lies in the bands of bixbyite In₂O₃ can't be kept on it here.", "At a level outside the gap of bixbyite In₂O₃, one of the two charges would in time give its carrier to those bands. It stays at the defect here, since this thin cell's gap is wider or its own atoms hold it."], "conventions": "Edges, levels and orbitals count from each functional's own valence edge of bixbyite In₂O₃, where that layer comes nearest to the defect. A formation energy has the Fermi level there, and exchanges atoms with O₂ molecules. Atoms keep their numbers in the clean stack. The near atoms' places count from the defect's centre, with z across the layers. Each is at its periodic image nearest that, so a bond may cross the cell's edge. An IAO charge is an atom's charge in our DFT code's intrinsic atomic orbitals. A distortion includes any shift of whole layers against each other, which so small a cell can exaggerate.", "the_site_in_the_clean_stack_in_HSE06": {"atoms": [{"atom": "O199", "bonds_angstrom": ["Al 1.762", "Al 1.822", "Al 1.823"], "bond_angles_degrees": [96.7, 120.7, 124.7], "iao_charge": -0.9}], "distances_between_its_neighbours_angstrom": [2.72, 3.11, 3.18]}, "band_edges_eV": {"HSE06": {"bixbyite In₂O₃": {"valence": 0.0, "conduction": 2.6}, "amorphous Al₂O₃": {"valence": -0.05, "conduction": 5.39}}, "HISS": {"bixbyite In₂O₃": {"valence": 0.0, "conduction": 3.55}, "amorphous Al₂O₃": {"valence": -0.13, "conduction": 6.38}}, "TASK": {"bixbyite In₂O₃": {"valence": 0.0, "conduction": 2.67}, "amorphous Al₂O₃": {"valence": 0.01, "conduction": 6.12}}, "r²SCAN": {"bixbyite In₂O₃": {"valence": 0.0, "conduction": 1.67}, "amorphous Al₂O₃": {"valence": 0.07, "conduction": 4.44}}, "G₀W₀ from HSE06, in the bulk crystal, on HSE06's scale, with no like correction to the defect's levels": {"known_error": "G₀W₀'s edges aren't shown to be better than the hybrids'. It has no vertex terms or vibrations, its gap of Si is 1.41 eV, or 26% over the 1.12 measured at room temperature, and a start from r²SCAN made seven crystals' gaps 6 to 15% narrower.", "bixbyite In₂O₃": {"valence": -0.86, "conduction": 2.54}}}, "lowest held charges as the Fermi level rises through the gap of bixbyite In₂O₃": {"HSE06": ["+2"], "HISS": ["+2"], "TASK": ["+2"], "r²SCAN": ["+2"]}, "charge_transition_levels": [{"charges": "+2/+1", "eV": {"HSE06": 5.34, "HISS": 6.23, "TASK": 4.45}, "against bixbyite In₂O₃": {"over the conduction edge": ["HSE06", "HISS", "TASK", "r²SCAN"]}, "in_HSE06": {"both_charges_can_be_the_lowest": false, "mass_weighted_distortion_angstrom_root_u": 18.7, "note": "The two charges differ in their bonds, so the distortion and any relaxation energy include that rebonding, which may have a barrier.", "from the edges of bixbyite In₂O₃, eV": {"over_valence": 5.34, "under_conduction": -2.74}, "from the edges of amorphous Al₂O₃, eV": {"over_valence": 5.39, "under_conduction": 0.04}, "at the fixed atoms of charge +1": {"vertical_level_eV": 0.9, "relaxation_energy_eV": 4.44}}}, {"charges": "+2/0", "eV": {"HSE06": 4.07, "HISS": 4.84, "TASK": 3.42, "r²SCAN": 3.25}, "against bixbyite In₂O₃": {"over the conduction edge": ["HSE06", "HISS", "TASK", "r²SCAN"]}, "in_HSE06": {"both_charges_can_be_the_lowest": true, "mass_weighted_distortion_angstrom_root_u": 19.2, "note": "The two charges differ in their bonds, so the distortion and any relaxation energy include that rebonding, which may have a barrier.", "from the edges of bixbyite In₂O₃, eV": {"over_valence": 4.07, "under_conduction": -1.47}, "from the edges of amorphous Al₂O₃, eV": {"over_valence": 4.12, "under_conduction": 1.32}}}, {"charges": "+1/0", "eV": {"HSE06": 2.79, "HISS": 3.44, "TASK": 2.4, "r²SCAN": 2.13}, "against bixbyite In₂O₃": {"over the conduction edge": ["HSE06", "r²SCAN"], "in the gap": ["HISS", "TASK"]}, "in_HSE06": {"both_charges_can_be_the_lowest": false, "note": "The two charges differ in their bonds, so the distortion and any relaxation energy include that rebonding, which may have a barrier.", "from the edges of bixbyite In₂O₃, eV": {"over_valence": 2.79, "under_conduction": -0.19}, "from the edges of amorphous Al₂O₃, eV": {"over_valence": 2.84, "under_conduction": 2.6}, "at the fixed atoms of charge 0": {"vertical_level_eV": 1.23, "relaxation_energy_eV": 1.57}, "eV in a cell of twice the area": 2.75}}], "U = E(q+1) + E(q−1) − 2E(q), in eV, by q": {"+1": {"HSE06": -2.55, "HISS": -2.8, "TASK": -2.05}}, "charge_states": [{"charge": "+2", "formation_energy_eV": {"HISS": -2.87}, "in_HSE06": {"net_spin_moment_mu_B": 0, "atoms": [{"atom": "Al129", "bonds_angstrom": {"O217": 1.744, "O197": 1.747, "O221": 1.802, "O166": 1.824}, "bond_angles_degrees": [91.5, 107.7, 108.6, 115.3, 116.2, 116.6], "iao_charge": 1.36, "iao_charge_in_the_clean_stack": 1.33}, {"atom": "Al156", "bonds_angstrom": {"O171": 1.768, "O203": 1.796, "O206": 1.881, "O205": 1.886, "O117": 1.92}, "iao_charge": 1.28, "iao_charge_in_the_clean_stack": 1.31}, {"atom": "Al164", "bonds_angstrom": {"O203": 1.743, "O184": 1.769, "O225": 1.788, "O221": 1.858}, "bond_angles_degrees": [96.7, 99.2, 105.8, 107.3, 116.6, 127.1], "iao_charge": 1.36, "iao_charge_in_the_clean_stack": 1.33}, {"atom": "In45", "bonds_angstrom": {"O104": 2.086, "O97": 2.109, "O118": 2.113, "O190": 2.165, "O86": 2.18}, "iao_charge": 1.28, "iao_charge_in_the_clean_stack": 1.28}, {"atom": "O194", "bonds_angstrom": {"Al127": 1.762, "Al121": 1.897, "In42": 2.062}, "bond_angles_degrees": [98.0, 114.8, 138.1], "iao_charge": -0.88, "iao_charge_in_the_clean_stack": -0.85}, {"atom": "In46", "bonds_angstrom": {"O101": 2.04, "O87": 2.085, "O206": 2.112, "O100": 2.138, "O117": 2.21}, "iao_charge": 1.27, "iao_charge_in_the_clean_stack": 1.25}, {"atom": "O205", "bonds_angstrom": {"Al140": 1.796, "Al156": 1.886, "In47": 2.27}, "bond_angles_degrees": [90.8, 114.9, 149.5], "iao_charge": -0.86, "iao_charge_in_the_clean_stack": -0.85}, {"atom": "O116", "bonds_angstrom": {"Al159": 1.728, "Al153": 1.829, "Al160": 1.949}, "bond_angles_degrees": [88.5, 109.6, 131.3], "iao_charge": -0.89, "iao_charge_in_the_clean_stack": -0.88}], "distances_across_the_defect_angstrom": {"Al156–Al164": 3.04, "Al129–Al164": 3.21, "Al129–Al156": 4.89}, "new_bonds_angstrom": {"In46–O117": 2.21, "O116–Al160": 1.95, "Al121–O171": 1.96, "Al127–O194": 1.76, "Al129–O166": 1.82, "Al130–O219": 1.97, "Al133–O230": 1.89, "Al139–O204": 2.0, "Al140–O216": 1.79, "Al156–O203": 1.8, "Al156–O205": 1.89, "Al164–O221": 1.86}, "broken_bonds_angstrom": {"In45–O194": 3.0, "In46–O205": 2.62, "O116–Al127": 3.29, "Al121–O188": 3.51, "Al128–O204": 3.02, "Al133–O196": 3.03, "Al133–O221": 3.2, "Al140–O203": 3.18, "Al146–O166": 2.57, "Al156–O180": 3.67, "Al164–O171": 2.89}, "largest_move_of_a_host_atom_angstrom": {"within 5 Å": 1.46, "beyond": 0.88}, "included_correction_for_periodic_images_eV": 0.09, "near_atoms_angstrom": {"O203": [-1.67, 0.08, -0.66], "Al164": [-1.57, -0.37, 1.02], "O221": [-0.03, -0.76, 1.99], "Al129": [1.4, 0.33, 2.02], "Al156": [-1.15, -1.11, -1.9], "O171": [-0.87, -2.48, -0.82], "O120": [-0.72, 2.67, -0.47], "O184": [-1.89, 1.2, 1.76], "Al136": [-0.69, 2.46, 1.3], "O217": [2.66, -0.37, 1.04], "O197": [1.05, 2.03, 1.76], "O206": [-0.76, 0.46, -2.85], "Al143": [-1.48, 1.83, -1.9], "O180": [1.9, -2.56, -0.45], "O225": [-2.82, -1.5, 1.61], "Al121": [0.78, -3.09, -1.68], "Al133": [2.65, -2.23, 1.06], "O117": [0.08, -2.0, -3.07], "O205": [-2.7, -1.67, -2.82], "O166": [2.1, 0.69, 3.67], "Al160": [-1.78, -3.99, -1.17], "Al159": [-4.04, -2.11, 0.45], "In46": [-0.97, -0.76, -4.56], "Al140": [-4.24, -0.97, -2.22], "O116": [-3.54, -3.45, -0.52], "O194": [2.15, -3.68, -2.85], "O100": [0.28, 0.7, -5.48], "Al127": [3.78, -3.65, -2.17], "In42": [1.23, -3.21, -4.64], "O101": [-2.55, 0.2, -5.43], "O190": [4.56, 3.01, -2.84], "Al153": [-3.59, -4.98, 0.48], "O87": [-0.15, -2.12, -5.91], "O97": [2.18, 2.96, -5.24], "In47": [-3.84, -3.3, -3.92], "In45": [3.56, 4.25, -4.3], "O118": [4.91, -4.7, -3.21], "O86": [2.69, -4.47, -5.69], "O104": [5.04, 3.36, -5.47]}}, "higher_forms_without_the_electronic_search": {"r²SCAN": [{"eV_higher": 0.45, "net_spin_moment_mu_B": 0, "new_bonds_angstrom": {"In46–O117": 2.18, "O116–Al160": 1.91, "Al121–O171": 1.98, "Al127–O194": 1.76, "Al129–O166": 1.82, "Al130–O219": 1.98, "Al139–O204": 1.99, "Al140–O216": 1.8, "Al156–O203": 1.87, "Al164–O201": 1.91, "Al164–O224": 2.0}, "broken_bonds_angstrom": {"In45–O194": 2.99, "In46–O205": 2.52, "O116–Al127": 3.2, "Al121–O188": 3.55, "Al128–O204": 3.02, "Al133–O196": 2.78, "Al140–O203": 2.72, "Al146–O166": 2.57, "Al156–O180": 3.65, "Al164–O171": 3.48}}, {"eV_higher": 0.8, "net_spin_moment_mu_B": 0, "new_bonds_angstrom": {"In46–O117": 2.36, "O116–Al160": 1.85, "Al127–O194": 1.79, "Al129–O166": 1.82, "Al130–O219": 2.04, "Al133–O230": 2.08, "Al139–O204": 1.98, "Al140–O216": 1.85, "Al153–O215": 1.95, "Al156–O203": 1.89, "Al156–O205": 1.89, "Al159–O170": 1.95, "Al164–O224": 2.0}, "broken_bonds_angstrom": {"In45–O194": 2.96, "O116–Al127": 3.05, "Al121–O188": 3.26, "Al125–O215": 2.62, "Al128–O204": 2.95, "Al133–O196": 2.96, "Al140–O203": 2.41, "Al146–O166": 2.59, "Al156–O180": 3.59}}, {"eV_higher": 0.88, "net_spin_moment_mu_B": 0, "new_bonds_angstrom": {"Al129–O166": 1.8, "Al132–O175": 2.16, "Al140–O216": 2.11, "Al153–O215": 1.95, "Al159–O170": 1.98, "Al164–O224": 1.98}, "broken_bonds_angstrom": {"Al125–O215": 2.83, "Al133–O165": 2.57, "Al146–O166": 2.69}}, {"eV_higher": 1.17, "net_spin_moment_mu_B": 0, "new_bonds_angstrom": {"Al127–O194": 2.13, "Al129–O166": 1.8, "Al133–O230": 2.14, "Al139–O204": 2.01, "Al140–O216": 2.14, "Al164–O224": 2.02}, "broken_bonds_angstrom": {"Al128–O204": 2.93, "Al133–O196": 2.9, "Al146–O166": 2.56}}]}}, {"charge": "+1", "formation_energy_eV": {"HSE06": 3.46, "HISS": 3.37, "r²SCAN": 4.31}, "in_HSE06": {"net_spin_moment_mu_B": 1, "atoms": [{"atom": "Al129", "bonds_angstrom": {"O217": 1.719, "O197": 1.733, "O221": 1.735}, "bond_angles_degrees": [94.9, 116.3, 132.2], "iao_charge": 1.13, "iao_charge_in_the_clean_stack": 1.33}, {"atom": "Al156", "bonds_angstrom": {"O117": 1.781, "O171": 1.831, "O206": 1.911, "O180": 1.919}, "bond_angles_degrees": [85.5, 97.2, 99.0, 101.7, 107.0, 153.8], "iao_charge": 1.18, "iao_charge_in_the_clean_stack": 1.31}, {"atom": "Al164", "bonds_angstrom": {"O203": 1.822, "O225": 1.843, "O184": 1.866, "O171": 1.918}, "bond_angles_degrees": [93.7, 95.6, 96.6, 97.3, 131.2, 151.6], "iao_charge": 1.29, "iao_charge_in_the_clean_stack": 1.33}, {"atom": "Al128", "bonds_angstrom": {"O221": 1.779, "O213": 1.792, "O196": 1.808, "O228": 1.811}, "bond_angles_degrees": [94.1, 98.9, 100.5, 105.1, 125.0, 136.5], "iao_charge": 1.36, "iao_charge_in_the_clean_stack": 1.32}, {"atom": "O204", "bonds_angstrom": {"Al150": 1.778, "Al157": 1.881, "Al139": 2.039}, "bond_angles_degrees": [92.2, 96.9, 164.1], "iao_charge": -0.9, "iao_charge_in_the_clean_stack": -0.88}, {"atom": "Al133", "bonds_angstrom": {"O180": 1.886, "O217": 1.888, "O210": 1.932, "O165": 1.94, "O230": 2.031, "O221": 2.067}, "iao_charge": 1.32, "iao_charge_in_the_clean_stack": 1.32}, {"atom": "O196", "bonds_angstrom": {"Al158": 1.765, "Al128": 1.808, "Al150": 2.058}, "bond_angles_degrees": [100.2, 117.2, 142.6], "iao_charge": -0.89, "iao_charge_in_the_clean_stack": -0.88}], "distances_across_the_defect_angstrom": {"Al156–Al164": 2.99, "Al129–Al156": 3.13, "Al129–Al164": 3.29}, "new_bonds_angstrom": {"Al127–O194": 2.21, "Al133–O230": 2.03, "Al139–O204": 2.04}, "broken_bonds_angstrom": {"Al128–O204": 2.83, "Al133–O196": 2.95}, "largest_move_of_a_host_atom_angstrom": {"within 5 Å": 0.52, "beyond": 0.51}, "hirshfeld_spins": {"Al129": 0.3, "Al156": 0.18, "Al164": 0.1, "O221": 0.05}, "hyperfine_couplings_MHz": [{"atom": "Al129", "isotope": "Al-27", "isotropic": 320.6, "principal_values": [296.8, 297.5, 367.6]}, {"atom": "Al156", "isotope": "Al-27", "isotropic": 124.3, "principal_values": [112.5, 113.2, 147.0]}, {"atom": "O221", "isotope": "O-17", "isotropic": -51.0, "principal_values": [-66.6, -43.3, -43.1]}, {"atom": "O171", "isotope": "O-17", "isotropic": -42.1, "principal_values": [-53.4, -36.5, -36.3]}], "localised_orbitals": [{"eV": 1.58, "spin": "up", "filling": 1.0, "share_on_the_near_atoms": 0.91, "largest_shares": {"Al129": 0.3, "Al156": 0.16, "Al164": 0.08}}, {"eV": 3.86, "spin": "down", "filling": 0.0, "share_on_the_near_atoms": 0.48, "largest_shares": {"Al129": 0.13, "Al156": 0.09, "Al164": 0.05, "O206": 0.03}}], "included_correction_for_periodic_images_eV": 0.09, "near_atoms_angstrom": {"Al129": [1.09, 0.27, 1.22], "Al156": [0.31, -1.16, -1.45], "Al164": [-1.99, -0.46, 0.32], "O171": [-1.19, -0.68], "O221": [0.58, -1.23, 1.94], "O206": [-0.26, 0.36, -2.45], "O184": [-1.9, 0.94, 1.55], "O197": [0.9, 1.92, 1.72], "O180": [1.6, -2.2, -0.49], "O203": [-2.48, 0.53, -1.13], "Al136": [-0.79, 2.36, 1.28], "O217": [2.69, -0.25, 0.9], "O120": [-0.84, 2.7, -0.47], "Al143": [-1.49, 1.84, -1.92], "Al133": [2.34, -2.07, 1.24], "O225": [-2.97, -1.61, 1.39], "O117": [0.61, -2.28, -2.8], "Al128": [0.04, -2.15, 3.36], "O196": [0.32, -3.76, 2.57], "O165": [2.83, -2.11, 3.12], "O213": [-1.66, -2.33, 3.88], "O228": [0.84, -1.17, 4.65], "O230": [-2.01, 1.17], "O210": [2.7, -3.92, 1.68], "Al158": [-0.41, -4.91, 1.45], "Al150": [2.1, -4.3, 3.46], "O204": [1.3, -4.06, 5.03], "Al157": [0.39, 4.46, 4.9], "Al139": [0.92, -3.72, 7.0]}}, "change of HSE06's formation energy in a cell of twice the area, eV": 0.05}, {"charge": "0", "formation_energy_eV": {"HSE06": 6.26, "HISS": 6.8, "r²SCAN": 6.44}, "in_HSE06": {"net_spin_moment_mu_B": 0, "atoms": [{"atom": "Al129", "bonds_angstrom": {"O217": 1.763, "O221": 1.786, "O197": 1.793, "Al156": 2.78}, "bond_angles_degrees": [89.8, 91.9, 93.2, 107.8, 122.2, 139.0], "iao_charge": 0.93, "iao_charge_in_the_clean_stack": 1.33}, {"atom": "Al156", "bonds_angstrom": {"O117": 1.818, "O171": 1.844, "O180": 1.962, "O206": 2.052, "Al129": 2.78}, "iao_charge": 1.06, "iao_charge_in_the_clean_stack": 1.31}, {"atom": "Al164", "bonds_angstrom": {"O203": 1.852, "O184": 1.89, "O225": 1.903, "O171": 1.943}, "bond_angles_degrees": [89.9, 92.0, 95.1, 95.7, 121.9, 165.9], "iao_charge": 1.16, "iao_charge_in_the_clean_stack": 1.33}, {"atom": "Al128", "bonds_angstrom": {"O221": 1.757, "O213": 1.795, "O196": 1.812, "O228": 1.818}, "bond_angles_degrees": [95.0, 98.3, 100.5, 104.5, 126.7, 135.8], "iao_charge": 1.36, "iao_charge_in_the_clean_stack": 1.32}, {"atom": "O204", "bonds_angstrom": {"Al150": 1.786, "Al157": 1.881, "Al139": 2.021}, "bond_angles_degrees": [92.0, 97.2, 164.8], "iao_charge": -0.9, "iao_charge_in_the_clean_stack": -0.88}, {"atom": "Al133", "bonds_angstrom": {"O180": 1.867, "O217": 1.871, "O210": 1.942, "O165": 1.944, "O221": 1.983, "O230": 2.136}, "iao_charge": 1.31, "iao_charge_in_the_clean_stack": 1.32}, {"atom": "O196", "bonds_angstrom": {"Al158": 1.77, "Al128": 1.812, "Al150": 2.051}, "bond_angles_degrees": [100.6, 117.2, 142.2], "iao_charge": -0.89, "iao_charge_in_the_clean_stack": -0.88}], "distances_across_the_defect_angstrom": {"Al156–Al164": 2.75, "Al129–Al156": 2.78, "Al129–Al164": 2.92}, "new_bonds_angstrom": {"Al129–Al156": 2.78, "Al133–O230": 2.14, "Al139–O204": 2.02}, "broken_bonds_angstrom": {"Al128–O204": 2.84, "Al133–O196": 2.93}, "largest_move_of_a_host_atom_angstrom": {"within 5 Å": 0.5, "beyond": 0.55}, "localised_orbitals": [{"eV": 1.84, "spin": "both", "filling": 1.0, "share_on_the_near_atoms": 0.91, "largest_shares": {"Al129": 0.28, "Al156": 0.17, "Al164": 0.12}}], "included_correction_for_periodic_images_eV": -0.01, "near_atoms_angstrom": {"Al129": [1.0, 0.2, 0.99], "Al156": [0.29, -1.12, -1.35], "Al164": [-1.77, -0.42, 0.33], "O171": [-1.24, -1.95, -0.74], "O221": [0.66, -1.25, 1.98], "O206": [-0.32, 0.43, -2.54], "O184": [-1.89, 0.99, 1.58], "O197": [0.95, 1.86, 1.68], "O203": [-2.45, 0.54, -1.1], "Al136": [-0.74, 2.35, 1.27], "O180": [1.59, -2.28, -0.43], "O217": [2.69, -0.28, 0.87], "O120": [-0.83, 2.73, -0.47], "Al143": [-1.48, 1.85, -1.92], "Al133": [2.32, -2.07, 1.28], "O225": [-2.87, -1.55, 1.39], "O117": [0.66, -2.2, -2.76], "Al128": [0.07, -2.16, 3.36], "O196": [0.34, -3.79, 2.6], "O165": [2.88, -2.12, 3.14], "O213": [-1.63, -2.33, 3.89], "O228": [0.87, -1.2, 4.68], "O230": [4.46, -2.0, 1.2], "O210": [2.73, -3.92, 1.69], "Al158": [-0.38, -4.93, 1.45], "Al150": [2.13, -4.32, 3.46], "Al157": [0.4, 4.44, 4.89], "O204": [1.33, -4.08, 5.04], "Al139": [0.93, -3.75, 6.99]}}, "change of HSE06's formation energy in a cell of twice the area, eV": 0.0}], "to_add_to_HSE06's_formation_energies_eV": {"with O from amorphous Al₂O₃ that is in equilibrium with the element Al": -5.0}, "agreement_of_the_functionals": {"formation_energies_of_one_sign": "3 of 3"}, "run_times": ["r²SCAN relaxation in our DFT code (230 atoms): 73 s on 16 vCPUs (AMD EPYC).", "search of the defect's forms with the learned potential PET-MAD, 2 runs (229 atoms): 180 to 421 s each on 16 vCPUs (AMD EPYC, Intel Xeon).", "r²SCAN single point with a search for lower states in our DFT code (230 atoms): 100 s on 16 vCPUs (AMD EPYC).", "r²SCAN rough single points on the proposed forms in our DFT code, 5 runs (229 atoms): 21 to 136 s each on 16 vCPUs (AMD EPYC, Intel Xeon 6975P-C).", "r²SCAN relaxation in our DFT code, 13 runs (229 to 230 atoms): 10 to 18 s each on one H100.", "relaxations with a learned potential, and not DFT, 6 runs (229 atoms): 9 to 21 s each on one shared H100.", "r²SCAN single point with a search for lower states in our DFT code, 3 runs (229 atoms): 11 to 13 s each on one H100.", "HSE06 relaxation in our DFT code (230 atoms): 186 s on 16 vCPUs (AMD EPYC).", "HSE06 single point with a search for lower states in our DFT code (230 atoms): 371 s on 32 vCPUs (AMD EPYC).", "HSE06 relaxation in our DFT code, 6 runs (229 to 459 atoms): 14 to 61 s each on one H100.", "HSE06 single point with a search for lower states in our DFT code, 5 runs (229 atoms): 29 to 53 s each on one H100.", "HISS single point with a search for lower states in our DFT code, 3 runs (229 atoms): 42 to 44 s each on one H100.", "HISS single point with a search for lower states in our DFT code (230 atoms): 462 s on 32 vCPUs (AMD EPYC).", "TASK single point with a search for lower states in our DFT code, 3 runs (229 atoms): 11 to 13 s each on one H100.", "TASK single point with a search for lower states in our DFT code (230 atoms): 94 s on 16 vCPUs (AMD EPYC).", "HSE06 relaxation in our DFT code (460 atoms): 26 s on one H200."]}